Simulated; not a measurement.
{"formula": "SrAuNpTe3", "space_group": "Cmcm", "property": "Mössbauer parameters", "of": {"nucleus": "237Np"}, "method": {"name": "r²SCAN+rVV10", "program": "dft", "known_error": "In our tests its isomer shifts missed 6 measured ones by 6 mm/s on average, of a range of 92."}, "notes": ["The parameters are for atoms at rest. They are calculated with harder PAW data than usual. Velocities are for the γ ray of 59.54 keV. The coupling is eQVzz, for the ground level's tabulated quadrupole moment Q of +3886 mb (Stone, IAEA, INDC(NDS)-0833, 2021).", "The isomer shift is against NpAl₂, from the density at the nucleus by a straight line that is fitted to the measured shifts of 6 sites. So few sites, of which only one is in a metal, make the known error itself unsure. The one of Np(VI) was missed by 16 mm/s when it was left out of the fit. We haven't compared this nucleus's calculated couplings with measured ones.", "Spin–orbit coupling is left out, which can move the gradients at and beside Au, Np and Te. In our tests it moved some heavy elements' by next to nothing, and Bi's in Bi₂Se₃ by over half.", "The gradients are those of the magnetic state, whose order, uneven filling of the orbitals or slight distortion can give a site a gradient or an asymmetry that the structure's symmetry forbids.", "The remaining notes are on the crystal's structure and ground state.", "A partly filled 5f shell has several states in r²SCAN, and a calculation can end in one that is up to 0.1 eV per atom above the lowest, with another gap and another ranking of the magnetic orders.", "The ground state's moments on neptunium are the spins alone, without the orbital moments that spin–orbit coupling brings. The real moments on neptunium, and their order, may be quite different, or they may vanish.", "Spin–orbit coupling, which is left out, splits the 5f bands of neptunium, and may change the band gap markedly.", "With moments on an open 5f shell, the gap in r²SCAN+rVV10 was typically one to two thirds of HSE06's in our tests, both without spin–orbit coupling, which may narrow them.", "r²SCAN+rVV10 can choose the wrong magnetic order, or give one to a crystal that really has none."], "caution": "The crystal's structure or ground state is in some doubt; see the notes after the results.", "structure": {"cell": {"a": 4.393, "b": 14.81, "c": 11.468}, "sites": [["Sr", "4c", 0, 0.2393, 0.25], ["Au", "4c", 0, 0.531, 0.25], ["Np", "4a", 0, 0, 0], ["Te", "4c", 0, 0.9109, 0.25], ["Te", "8f", 0, 0.3535, 0.561]], "relaxed_in": "r²SCAN+rVV10", "starting_structure": "a calculated one from the Alexandria database"}, "values": {"sites": {"Np": {"isomer_shift_mm_per_s": 28, "quadrupole_coupling_mm_per_s": null}}}, "ground_state": {"method": "r²SCAN+rVV10", "program": "dft", "energy_above_hull_meV_per_atom": 33, "magnetic_order": "antiferromagnetic", "kind_of_order_is_decided_in_this_method": false}, "notes_on_the_results": {"notes": ["At Np the calculation gives a quadrupole coupling eQVzz of −16.40 mm/s, from Vzz = −8.38 at 44° to its shortest bond (to Te) and η = 0.92, with Vzz in 10²¹ V/m².", "No quadrupole coupling is given as a value, since the f shell may be partly filled, and this calculation can't be relied on for which of its orbitals are filled.", "No hyperfine field is given, since at Np it usually comes mostly from the 5f electrons' orbital moment, which needs spin–orbit coupling.", "The remaining notes are on the crystal's structure and ground state.", "The magnetic order is undecided, since the lowest states are too close to rank with confidence.", "The gap depends on the order: in r²SCAN+rVV10 and on the same k-points, another state, with a net moment of 4.0 μB per formula unit, has a gap that is 0.32 eV narrower."]}, "run_times": {"this_property": ["r²SCAN+rVV10 single point with electric field gradients (24 atoms, 80 k-points, spin-polarised, 800 eV cutoff): 13 min on 16 vCPUs (Intel Xeon)."]}}